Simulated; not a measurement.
{"formula": "C10H8N2O2", "space_group": "Pc", "property": "spin–orbit splittings at the band edges", "method": {"name": "r²SCAN with spin–orbit coupling", "program": "dft", "known_error": "In our tests on 11 semiconductors with no atom heavier than tellurium, r²SCAN's split-off energies were typically 5% under the measured ones (in Carrier and Wei, arXiv:cond-mat/0403409), while its gaps are usually too narrow, and its spin splittings have had only one test against measurement (Sakano et al., arXiv:1205.3005)."}, "notes": ["The bands, and so the gap, were made self-consistent with spin–orbit coupling, with no atom moved.", "Coordinates of k are in the reciprocal axes of the conventional cell.", "The remaining notes are on the crystal's structure and ground state.", "In a crystal of molecules, the gap in r²SCAN+rVV10 was typically 35 to 45% narrower than by G₀W₀ in our tests."], "values": {"r²SCAN_gap_without_the_coupling_eV": 3.3, "r²SCAN_gap_with_the_coupling_eV": 3.3, "valence_top_at": "zone-boundary point k = (0, 0.5, 0)", "conduction_bottom_at": "zone-boundary point k = (0, 0.5, 0)", "valence_spin_splitting_meV": 0, "valence_spin_splitting_coefficient_α_eV_Å": "under 0.05", "conduction_spin_splitting_meV": 0, "conduction_spin_splitting_coefficient_α_eV_Å": "under 0.05"}, "structure": {"cell": {"a": 3.896, "b": 6.602, "c": 15.661, "beta": 101.76}, "sites": [["C", "2a", 0, 0.0482, 0], ["C", "2a", 0.0077, 0.0429, 0.4201], ["C", "2a", 0.1304, 0.0681, 0.8497], ["C", "2a", 0.4437, 0.4021, 0.1919], ["C", "2a", 0.5456, 0.2777, 0.6857], ["C", "2a", 0.5745, 0.432, 0.1185], ["C", "2a", 0.7712, 0.2578, 0.5498], ["C", "2a", 0.7802, 0.3514, 0.4704], ["C", "2a", 0.8873, 0.0584, 0.5652], ["C", "2a", 0.9013, 0.2441, 0.4065], ["H", "2a", 0.0876, 0.2033, 0.0111], ["H", "2a", 0.2936, 0.3268, 0.8154], ["H", "2a", 0.3613, 0.2633, 0.2181], ["H", "2a", 0.5584, 0.1181, 0.6996], ["H", "2a", 0.631, 0.3284, 0.0702], ["H", "2a", 0.6858, 0.5047, 0.4571], ["H", "2a", 0.8963, 0.0111, 0.1282], ["H", "2a", 0.9105, 0.3156, 0.3447], ["O", "2a", 0.1455, 0.012, 0.28], ["O", "2a", 0.2179, 0.2588, 0.8684], ["N", "2a", 0.4261, 0.4147, 0.7331], ["N", "2a", 0.6412, 0.3627, 0.615]], "relaxed_in": "r²SCAN+rVV10", "starting_structure": "a measured one from the Crystallography Open Database"}, "ground_state": {"method": "r²SCAN+rVV10", "program": "dft", "energy_above_hull_meV_per_atom": 205, "magnetic_order": "none"}, "notes_on_the_results": {"notes": ["Without the coupling, neither edge is a threefold level that lies clear of the other bands, so no split-off energy is given.", "Spins at the valence edge: the band's two branches lie within 1 meV of each other. Near the zone-boundary point k = (0, 0.5, 0) they have no splitting that is linear in k, or one with a coefficient under 0.05 eV Å.", "Spins at the conduction edge: the band's two branches lie within 1 meV of each other. Near the zone-boundary point k = (0, 0.5, 0) they have no splitting that is linear in k, or one with a coefficient under 0.05 eV Å.", "The remaining notes are on the crystal's structure and ground state.", "Its volume ends 7% smaller than in the measured structure from which it began. The calculation leaves out thermal and zero-point expansion."]}, "run_times": {"this_property": ["r²SCAN single point (44 atoms, 24 k-points): 20 s on 4 vCPUs (Intel Xeon).", "r²SCAN single point (44 atoms, 96 k-points): 17 s on 16 vCPUs (Intel Xeon).", "r²SCAN single point with band energies, 3 runs (44 atoms, 24 k-points): from 13 s (bands at 9 k-points) to 37 s (bands at 71 k-points) on 16 vCPUs (Intel Xeon), summing to 80 s.", "r²SCAN+SOC single point with band energies (44 atoms, 24 k-points, with a search for the band edges over many further k-points): 3.5 min on 16 vCPUs (Intel Xeon).", "Together these used 83 vCPU-minutes."]}}